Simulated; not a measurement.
{"formula": "Mo2CuGa5", "space_group": "Cmmm", "property": "plasma frequency and Fermi velocity", "method": {"name": "r²SCAN", "program": "The DFT code and BoltzTraP2 26.3.1", "known_error": "In our tests on 28 metals, its plasma frequencies missed the measured ones by 13% in the median and were mostly too high, most of all in the magnets Fe and FeSn, at 1.7 and 2.6 times the measured."}, "notes": ["BoltzTraP2 interpolated the bands from 308 irreducible k-points. The sums over the Fermi surface are at 300 K, without spin–orbit coupling. The plasma frequency is Drude's, unscreened. All electrons are taken to have one mean free path λ, which isn't calculated. Correlations that make electrons heavier are left out."], "caution": "The crystal's structure or ground state is in some doubt; see the notes after the results.", "structure": {"cell": {"a": 5.269, "b": 8.333, "c": 5.271}, "sites": [["Mo", "2a", 0, 0, 0], ["Mo", "2c", 0.5, 0, 0.5], ["Cu", "2b", 0.5, 0, 0], ["Ga", "2d", 0, 0, 0.5], ["Ga", "8m", 0.25, 0.25, 0.2445]], "relaxed_in": "r²SCAN", "starting_structure": "a calculated one from the Open Quantum Materials Database"}, "values": {"plasma_frequency_eV": 1.89, "rms_fermi_velocity_1e5_m_per_s": 4.65, "resistivity_times_mean_free_path_1e-16_ohm_m2": 65.2, "lowest_plasma_frequency_eV": 1.74, "highest_plasma_frequency_eV": 2.09, "resistivity_times_mean_free_path_along_best_axis_1e-16_ohm_m2": 60.5, "resistivity_times_mean_free_path_along_worst_axis_1e-16_ohm_m2": 69.0}, "ground_state": {"method": "r²SCAN", "program": "dft", "energy_above_hull_meV_per_atom": 72, "magnetic_order": "none"}, "notes_on_the_results": {"notes": ["The plasma frequency is 2.09 eV along b, 1.82 along c and 1.74 along a, with a root mean square of 1.89. On their own k-mesh, these sums have 0.092 states per eV and atom at the Fermi level.", "The resistivity times λ is 60.5 × 10⁻¹⁶ Ω m² along b, 66.9 along c and 69.0 along a, with a harmonic mean of 65.2.", "The remaining notes are on the crystal's structure and ground state.", "Another structure of this formula, one from OQMD in space group P-4m2, lies 68 meV per atom below the crystal."]}, "run_times": {"this_property": ["r²SCAN single point with band energies (8 atoms, 384 k-points, bands at 124 k-points): 11 s on 4 vCPUs (AMD EPYC).", "r²SCAN single point with band energies, 2 runs (8 atoms, 384 k-points): 14 s (bands at 320 k-points) and 19 s (bands at 308 k-points) on 16 vCPUs.", "BoltzTraP2, band interpolation and Boltzmann transport, 2 runs (8 atoms, 4 bands): 2 s (124 irreducible k-points) and 3 s (308 irreducible k-points) on 4 vCPUs (Intel Xeon).", "Together these used 9.9 vCPU-minutes."]}}